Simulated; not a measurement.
{"formula": "PbCrNbO6", "space_group": "P-31c", "property": "band gap", "method": {"name": "HSE06, without phonons or spin–orbit coupling, but for the values that name the coupling", "program": "dft", "known_error": "In our tests on 44 magnetic insulators of 3d metals, HSE06 missed the measured gap, mostly an edge of absorption, by 0.7 eV on average, and was usually too wide."}, "notes": ["Whether the gap is direct is judged in the zone of the magnetic cell, which is twice as large as the crystal's primitive cell and folds its bands.", "That is with the moments along c, and is only an estimate, since a magnet's band edges may be other states in the two methods.", "The remaining notes are on the crystal's structure and ground state.", "r²SCAN+U can choose the wrong magnetic order, or give one to a crystal that really has none."], "values": {"band_gap_eV": 1.99, "gap_type": "indirect", "least_direct_gap_eV": 2.1, "band_gap_with_spin_orbit_eV": 2.01, "sizes_of_the_largest_moments_within_atomic_spheres_μB": {"Cr": 2.4}}, "structure": {"cell": {"a": 5.132, "c": 9.295}, "sites": [["Pb", "2b", 0, 0, 0], ["Cr", "2c", "1/3", "2/3", 0.25], ["Nb", "2d", "2/3", "1/3", 0.25], ["O", "12i", -0.0007, 0.3523, 0.6346]], "relaxed_in": "r²SCAN+U (U = 1 eV on Cr)", "starting_structure": "a calculated one from the Alexandria database"}, "ground_state": {"method": "r²SCAN+U", "program": "dft", "energy_above_hull_meV_per_atom": 103, "band_gap_eV": 1.03, "band_gap_with_spin_orbit_eV": 1.05, "magnetic_order": "antiferromagnetic"}, "notes_on_the_results": {"notes": ["The gap with spin–orbit coupling is HSE06's, plus the 0.02 eV that the coupling adds to the gap in r²SCAN+U on this structure."]}, "run_times": {"this_property": ["HSE06 single point with band energies (36 atoms, 16 k-points, bands at 7 k-points, spin-polarised): 2.8 min on 16 vCPUs (Intel Xeon)."]}}